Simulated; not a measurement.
{"molecule": "BMe2(NMe3)", "what": "How dimethyl(trimethylamine)boron ionises, takes up an electron and breaks into ions, in the gas", "formula": "C5H15BN", "ligands": {"Me": "methyl", "NMe3": "trimethylamine"}, "about": "Each species is calculated as one molecule in vacuum, in its lowest form found. Molecules are chosen to fill series, and some have never been made.", "series": ["The ions of MMe2(NMe3), in the gas", "The ions of B(NMe3)X2, in the gas", "The ions of BMe2L (L neutral), in the gas", "The ions of BMeₙ(NMe3), in the gas", "Ions by the loss of Me from MMe2(NMe3), in the gas", "Ions by the loss of X from B(NMe3)X2, in the gas", "Ions by the loss of Me from BMe2L (L neutral), in the gas", "Ions by the loss of Me from BMeₙ(NMe3), in the gas", "Ions by the loss of NMe3 from MMe2(NMe3), in the gas", "Ions by the loss of NMe3 from B(NMe3)X2, in the gas", "Ions by the loss of L from BMe2L (L neutral), in the gas", "Ions by the loss of NMe3 from BMeₙ(NMe3), in the gas"], "method": {"program": "PySCF 2.15.1, with density fitting. Our own code converges most of its orbitals, by direct minimisation, moves the atoms, and does some of its sums in a faster order.", "structures": "Relaxed in ωB97X-D3(BJ) and def2-TZVP (def2-SVP on C and H past 12 atoms), with core potentials beyond Kr, and with diffuse s and p functions for an anion. Differences of its forces gave the harmonic vibrations. Hirshfeld's charges and spins rest on spherical, spin-restricted Hartree–Fock atoms in their ground configurations, with fractional fillings.", "search": "A neutral's shapes, conformers and spins were searched with the learned potential OrbMol-v2, and then with DFT. Each ion was relaxed in its likely spins, first in def2-SVP, from the neutral's structure, from forms that the potential proposed and, with up to 8 atoms, from stretched and bent ones. It's the lowest form that any start reached, even if its bonds changed. Other isomers weren't searched for, and may lie lower.", "energies": "Differences of single points on those structures, with all electrons and scalar relativity (X2C), in x2c-TZVPPall with diffuse s, p and d functions (on H, x2c-TZVPall with a diffuse s). Each electronic state is the lowest found in ωB97X-D3(BJ), and the other methods start from it. Open shells are unrestricted, and so is a singlet where that was found to lower it. The main method is ωB97M-V, whose VV10 term is added after convergence, and B2GP-PLYP is a double hybrid. Each species has the spin that is lowest in ωB97M-V, unless all three other functionals put another lower. PBE0, and r²SCAN more so, tend to spread a hole or an extra electron too widely, which makes such ions too stable. An anion counts only if it holds its electron, in ωB97M-V and at its own structure, since the energy of one that doesn't depends on the basis.", "CCSD(T)": "On BHandHLYP's determinant of the same state, in x2c-QZVPPall with diffuse s to f functions (on H, x2c-TZVPPall with diffuse s and p). The empty orbitals are cut to the natural ones with fillings over about 10⁻⁴, and MP2 adds the rest. The valence is correlated, with the outer core of groups 1 to 12 and the filled d shell of groups 13 and 14. It isn't extrapolated to a complete basis.", "shared_terms": "Every method's value includes the same spin–orbit shift, from two-component X2C with Boettger's screening, in a split-valence basis, with 30% exact and 70% non-collinear Slater exchange, whose spin part is scaled where a transition metal's spin would otherwise change. In tests that scaling itself lowered a state by up to 0.14 eV (2% of an ionisation energy), and which states had it isn't recorded. The shift can also miss much of a degenerate level's lowering, which matters most in small radicals of heavy metals. Adiabatic values and thresholds are for 0 K, with the same unscaled zero-point energies. Vertical ones have none. An affinity is positive where the anion lies below the neutral.", "neutrals_whose_search_was_refined_in_PBE0-D3(BJ)_in_dft": ["CH3", "BMe2", "NMe3"]}, "checks_against_measurements": ["On 58 measured vertical ionisation energies of main-group molecules (all closed-shell, and mostly halides, hydrides and organics), ωB97M-V is off by a mean of 0.14 eV (1.3%), which passes the limit of 3% that was set beforehand, as do its trends. It had no case like this one, so this counts as unchecked.", "On 34 measured adiabatic ionisation energies of main-group molecules (mostly small hydrides, halides and alkyls, and none of Ga, In, Sn or Zn), ωB97M-V is off by a mean of 0.16 eV (1.6%), which passes the limit of 3% that was set beforehand, as do its trends. It had no case like this one, so this counts as unchecked.", "On 16 measured thresholds of dissociative ionisation (of halomethanes, three hydrides and three carbonyls), ωB97M-V is off by a mean of 0.25 eV (2.1%), which passes the limit of 3% that was set beforehand, as do its trends. It had no case like this one, so this counts as unchecked.", "Vertical affinities and the other thresholds have no check of their own."], "check_of_the_search": "120 of these molecules, of up to 25 atoms, were drawn at random and calculated again from other starts, with twice the search. Of 63 main-group ones, 59 kept their ionisation energies and adiabatic affinity within 0.05 eV (about 0.5% of an ionisation energy), and in 1 a value changed by over 0.2 eV or only one search found the ion. Of 57 with a transition metal, 54 kept their ionisation energies and adiabatic affinity within 0.05 eV (about 0.5% of an ionisation energy), and in none a value changed by over 0.2 eV or only one search found the ion.", "check_in_a_second_code": "Psi4 1.11 repeated ωB97M-V's single points for 56 small molecules drawn at random, from its own first guess and with no search for the electronic state. Of 99 adiabatic ionisation energies and affinities, 88 agree within 0.02 eV (about 0.2% of an ionisation energy, or 1% of an affinity), and 9 differ by over 0.1 eV. In 8 of those Psi4's total energies are the higher, as they would be if it stopped in a higher state. The median difference is 0.3 meV. ", "ionisation": {"vertical_ionisation_energy": {"eV": {"ωB97M-V": 4.96, "PBE0-D3(BJ)": 5.16, "r²SCAN-D4": 5.25, "B2GP-PLYP-D3(BJ)": 5.03, "CCSD(T)": 5.1}, "agreement": "They agree on its sign, and span 0.29 eV (6% of ωB97M-V's).", "of_which_eV": {"spin–orbit": 0.0}}, "adiabatic_ionisation_energy": {"eV": {"ωB97M-V": 4.07, "PBE0-D3(BJ)": 4.27, "r²SCAN-D4": 4.35, "B2GP-PLYP-D3(BJ)": 4.13, "CCSD(T)": 4.23}, "agreement": "They agree on its sign, and span 0.28 eV (7% of ωB97M-V's).", "of_which_eV": {"zero-point": 0.04, "spin–orbit": 0.0}}, "the_ion's_relaxation_from_the_neutral's_structure_in_ωB97M-V_eV": -0.92, "the_orbital_that_is_emptied_in_ωB97M-V": {"percent_on": {"B 2p": 64, "H 1s": 15, "B 2s": 8, "beyond the free atoms' filled and partly filled shells": 8}, "rms_radius_Å": 1.8, "without_that_electron_it_is_a": "singlet"}}, "attachment": {"notes": ["At the neutral's structure, BMe2(NMe3)⁻ isn't bound in these calculations, so no vertical affinity is given.", "No form of BMe2(NMe3)⁻ was found that holds its electron and lies less than 1 eV above BMe2(NMe3), in ωB97X-D3(BJ) and without zero-point energy.", "With its dipole of 4.8 D in ωB97M-V, the neutral may hold an electron very weakly at its own structure, farther out than these bases reach."]}, "breaking": {"a_threshold_is": "The least energy that an electron has to bring, for two parts at rest in their lowest forms. An ion can appear later than that, since no barrier or rate of breaking is calculated, and attachment happens only at the molecule's resonances, which aren't calculated either. A negative threshold means that the step gives out energy. To break a bond into neutrals or an ion pair, an electron usually has to excite the molecule first, which can take several eV more than the energy given. Only the breaks that are listed were calculated, and another, such as one within a ligand or the loss of H2 or HX, may need less.", "breaks": [{"parts": [{"species": "BMe(NMe3)", "name": "methyl(trimethylamine)boron", "spins": {"BMe(NMe3)": "singlet", "BMe(NMe3)⁺": "doublet"}, "in_ωB97M-V_eV": {"adiabatic ionisation energy": 5.3}, "notes": ["The lowest form found of BMe(NMe3)⁻ doesn't hold its electron in ωB97M-V."]}, {"species": "CH3", "name": "methyl radical", "spins": {"CH3": "doublet", "CH3⁺": "singlet", "CH3⁻": "singlet"}, "in_ωB97M-V_eV": {"adiabatic ionisation energy": 9.74, "adiabatic electron affinity": 0.05}}], "thresholds": [{"bond dissociation energy at 0 K": "BMe2(NMe3) → BMe(NMe3) + CH3", "eV": {"ωB97M-V": 3.62, "PBE0-D3(BJ)": 3.86, "r²SCAN-D4": 3.79, "B2GP-PLYP-D3(BJ)": 3.68, "CCSD(T)": 3.61}, "agreement": "They agree on its sign, and span 0.25 eV (7% of ωB97M-V's).", "of_which_eV": {"zero-point": -0.27, "spin–orbit": 0.0}}, {"dissociative ionisation": "e⁻ + BMe2(NMe3) → BMe(NMe3)⁺ + CH3 + 2 e⁻", "eV": {"ωB97M-V": 8.92, "PBE0-D3(BJ)": 8.89, "r²SCAN-D4": 8.75, "B2GP-PLYP-D3(BJ)": 8.76, "CCSD(T)": 8.95}, "agreement": "They agree on its sign, and span 0.20 eV (2% of ωB97M-V's).", "of_which_eV": {"zero-point": -0.24, "spin–orbit": 0.0}, "dissociation_energy_of_BMe2(NMe3)⁺_into_these_in_ωB97M-V_eV": 4.85}, {"dissociative ionisation": "e⁻ + BMe2(NMe3) → BMe(NMe3) + CH3⁺ + 2 e⁻", "eV": {"ωB97M-V": 13.35, "PBE0-D3(BJ)": 13.85, "r²SCAN-D4": 13.94, "B2GP-PLYP-D3(BJ)": 13.46, "CCSD(T)": 13.42}, "agreement": "They agree on its sign, and span 0.59 eV (4% of ωB97M-V's).", "of_which_eV": {"zero-point": -0.23, "spin–orbit": 0.0}, "dissociation_energy_of_BMe2(NMe3)⁺_into_these_in_ωB97M-V_eV": 9.28}, {"dissociative attachment": "e⁻ + BMe2(NMe3) → BMe(NMe3) + CH3⁻", "eV": {"ωB97M-V": 3.57, "PBE0-D3(BJ)": 3.94, "r²SCAN-D4": 3.92, "B2GP-PLYP-D3(BJ)": 3.73, "CCSD(T)": 3.56}, "agreement": "They agree on its sign, and span 0.38 eV (11% of ωB97M-V's).", "of_which_eV": {"zero-point": -0.3, "spin–orbit": 0.0}}, {"ion pair": "e⁻ + BMe2(NMe3) → BMe(NMe3)⁺ + CH3⁻ + e⁻", "eV": {"ωB97M-V": 8.87, "PBE0-D3(BJ)": 8.96, "r²SCAN-D4": 8.88, "B2GP-PLYP-D3(BJ)": 8.81, "CCSD(T)": 8.9}, "agreement": "They agree on its sign, and span 0.15 eV (2% of ωB97M-V's).", "of_which_eV": {"zero-point": -0.27, "spin–orbit": 0.0}}]}, {"parts": [{"species": "BMe2", "name": "dimethylboron", "spins": {"BMe2": "doublet", "BMe2⁺": "singlet", "BMe2⁻": "singlet"}, "in_ωB97M-V_eV": {"adiabatic ionisation energy": 5.87, "adiabatic electron affinity": 0.06}}, {"species": "NMe3", "name": "trimethylamine", "spins": {"NMe3": "singlet", "NMe3⁺": "doublet"}, "in_ωB97M-V_eV": {"adiabatic ionisation energy": 7.72}, "notes": ["No form of NMe3⁻ was found that holds its electron and lies less than 1 eV above NMe3, in ωB97X-D3(BJ) and without zero-point energy."]}], "thresholds": [{"bond dissociation energy at 0 K": "BMe2(NMe3) → BMe2 + NMe3", "eV": {"ωB97M-V": 1.0, "PBE0-D3(BJ)": 1.04, "r²SCAN-D4": 1.03, "B2GP-PLYP-D3(BJ)": 1.0, "CCSD(T)": 1.13}, "agreement": "They agree on its sign, and span 0.13 eV (13% of ωB97M-V's).", "of_which_eV": {"zero-point": -0.19, "spin–orbit": 0.0}}, {"dissociative ionisation": "e⁻ + BMe2(NMe3) → BMe2⁺ + NMe3 + 2 e⁻", "eV": {"ωB97M-V": 6.87, "PBE0-D3(BJ)": 7.12, "r²SCAN-D4": 7.14, "B2GP-PLYP-D3(BJ)": 6.99, "CCSD(T)": 7.2}, "agreement": "They agree on its sign, and span 0.33 eV (5% of ωB97M-V's).", "of_which_eV": {"zero-point": -0.19, "spin–orbit": 0.0}, "dissociation_energy_of_BMe2(NMe3)⁺_into_these_in_ωB97M-V_eV": 2.8}, {"dissociative ionisation": "e⁻ + BMe2(NMe3) → BMe2 + NMe3⁺ + 2 e⁻", "eV": {"ωB97M-V": 8.72, "PBE0-D3(BJ)": 8.6, "r²SCAN-D4": 8.49, "B2GP-PLYP-D3(BJ)": 8.7, "CCSD(T)": 8.95}, "agreement": "They agree on its sign, and span 0.46 eV (5% of ωB97M-V's).", "of_which_eV": {"zero-point": -0.23, "spin–orbit": 0.0}, "dissociation_energy_of_BMe2(NMe3)⁺_into_these_in_ωB97M-V_eV": 4.65}, {"dissociative attachment": "e⁻ + BMe2(NMe3) → BMe2⁻ + NMe3", "eV": {"ωB97M-V": 0.94, "PBE0-D3(BJ)": 1.16, "r²SCAN-D4": 1.18, "B2GP-PLYP-D3(BJ)": 1.04, "CCSD(T)": 0.96}, "agreement": "They agree on its sign, and span 0.24 eV (26% of ωB97M-V's).", "of_which_eV": {"zero-point": -0.23, "spin–orbit": 0.0}}, {"ion pair": "e⁻ + BMe2(NMe3) → BMe2⁻ + NMe3⁺ + e⁻", "eV": {"ωB97M-V": 8.67, "PBE0-D3(BJ)": 8.72, "r²SCAN-D4": 8.64, "B2GP-PLYP-D3(BJ)": 8.74, "CCSD(T)": 8.78}, "agreement": "They agree on its sign, and span 0.14 eV (2% of ωB97M-V's).", "of_which_eV": {"zero-point": -0.28, "spin–orbit": 0.0}}]}], "notes": ["In ωB97M-V the lowest dissociative ionisation here is e⁻ + BMe2(NMe3) → BMe2⁺ + NMe3 + 2 e⁻, at 6.87 eV. It's the lowest in the other methods too.", "In ωB97M-V the lowest dissociative attachment here is e⁻ + BMe2(NMe3) → BMe2⁻ + NMe3, at 0.94 eV. It's the lowest in the other methods too."]}, "structures": [{"species": "BMe2(NMe3)", "spin": "doublet", "⟨S²⟩_in_ωB97M-V": 0.75, "starts_relaxed": {"by the learned potential": 40, "by DFT": 1}, "in_ωB97X-D3(BJ)": {"parts": [{"part": "B", "count": 1, "Hirshfeld_charge_e": -0.06, "Hirshfeld_spin": 0.63}, {"part": "Me", "count": 2, "distances_Å": {"B–C": 1.602}, "Hirshfeld_charge_e": -0.16, "Hirshfeld_spin": 0.11}, {"part": "NMe3", "count": 1, "distances_Å": {"B–N": 1.661}, "Hirshfeld_charge_e": 0.38, "Hirshfeld_spin": 0.16}], "angles_degrees": {"C–B–C": [118], "C–B–N": [112]}, "zero_point_energy_eV": 5.501, "atoms_Å": "B 0.000 0.000 0.000; C -0.824 -1.080 0.849; H -1.230 -1.918 0.241; H -1.707 -0.580 1.281; H -0.292 -1.537 1.701; C -0.797 0.827 -1.117; H -1.743 1.181 -0.676; H -0.288 1.726 -1.505; H -1.093 0.223 -2.004; C 2.182 0.436 -1.292; N 1.424 -0.622 -0.585; C 1.161 -1.740 -1.525; C 2.255 -1.117 0.536; H 3.169 0.053 -1.598; H 1.621 0.755 -2.177; H 2.293 1.291 -0.614; H 2.105 -2.133 -1.935; H 0.526 -1.375 -2.343; H 0.631 -2.538 -0.991; H 2.407 -0.291 1.243; H 3.222 -1.486 0.156; H 1.727 -1.928 1.048"}}, {"species": "BMe2(NMe3)⁺", "spin": "singlet", "starts_relaxed": {"by the learned potential": 26, "by DFT": 2}, "in_ωB97X-D3(BJ)": {"parts": [{"part": "B", "count": 1, "Hirshfeld_charge_e": 0.26}, {"part": "Me", "count": 2, "distances_Å": {"B–C": 1.551}, "Hirshfeld_charge_e": 0.03}, {"part": "NMe3", "count": 1, "distances_Å": {"B–N": 1.576}, "Hirshfeld_charge_e": 0.68}], "angles_degrees": {"C–B–C": [124], "C–B–N": [118]}, "zero_point_energy_eV": 5.541, "atoms_Å": "B 0.000 0.000 0.000; C -0.771 -0.938 0.966; H -1.759 -1.163 0.528; H -1.006 -0.352 1.874; H -0.303 -1.880 1.280; C -0.612 1.283 -0.622; H -1.638 1.457 -0.272; H -0.015 2.183 -0.398; H -0.642 1.214 -1.725; C 2.178 0.645 -1.215; N 1.481 -0.382 -0.380; C 1.406 -1.664 -1.159; C 2.275 -0.594 0.875; H 3.189 0.285 -1.448; H 1.622 0.803 -2.146; H 2.243 1.586 -0.657; H 2.421 -1.956 -1.459; H 0.790 -1.503 -2.055; H 0.961 -2.448 -0.537; H 2.276 0.336 1.459; H 3.306 -0.857 0.601; H 1.830 -1.402 1.464"}}], "run_times": ["search over shapes, conformers and spins, with the learned potential OrbMol-v2, 2 runs (18 to 22 atoms): 71 to 100 s each on 4 vCPUs (AMD EPYC).", "ωB97X-D3(BJ) relaxations of a neutral species, with its vibrations, and its single points in four functionals and with spin–orbit coupling, and its ions at that structure, its Hartree–Fock orbitals and its dipole in small fields, in PySCF, 2 runs (18 to 22 atoms): 363 to 697 s each on 8 vCPUs (AMD EPYC).", "CCSD(T) in a quadruple-zeta basis, in PySCF, 6 runs (18 to 22 atoms): 169 to 3,321 s each on 16 vCPUs (AMD EPYC).", "search over the ions' shapes, conformers and spins, with the learned potential OrbMol-v2, 5 runs (4 to 22 atoms): 24 to 133 s each on 4 vCPUs (AMD EPYC).", "ωB97X-D3(BJ) relaxations of a cation, with its vibrations, and its single points in four functionals and with spin–orbit coupling, in PySCF, 2 runs (18 to 22 atoms): 393 to 508 s each on 8 vCPUs (AMD EPYC).", "ωB97X-D3(BJ) relaxations of an anion, in PySCF, 2 runs (18 to 22 atoms): 459 to 1,170 s each on 8 vCPUs (AMD EPYC).", "ωB97X-D3(BJ) relaxations of a neutral species, with its vibrations, and its single points in four functionals and with spin–orbit coupling, and its ions at that structure, its Hartree–Fock orbitals and its dipole in small fields, in PySCF, 3 runs (4 to 13 atoms): 35 to 304 s each on 4 vCPUs (AMD EPYC).", "CCSD(T) in a quadruple-zeta basis, in PySCF, 6 runs (4 to 9 atoms): 9 to 128 s each on 4 vCPUs (AMD EPYC, Intel Xeon).", "ωB97X-D3(BJ) relaxations of a cation, with its vibrations, and its single points in four functionals and with spin–orbit coupling, in PySCF, 3 runs (4 to 13 atoms): 17 to 242 s each on 4 vCPUs (AMD EPYC).", "ωB97X-D3(BJ) relaxations of an anion, with its vibrations, and its single points in four functionals and with spin–orbit coupling, in PySCF, 2 runs (4 to 9 atoms): 29 to 258 s each on 4 vCPUs (AMD EPYC).", "CCSD(T) in a quadruple-zeta basis, in PySCF, 2 runs (13 atoms): 190 to 281 s each on 8 vCPUs (AMD EPYC, Intel Xeon).", "ωB97X-D3(BJ) relaxations of an anion, in PySCF (13 atoms): 129 s on 4 vCPUs (AMD EPYC)."]}